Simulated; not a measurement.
{"material": "amorphous B₀.₈Ti₀.₂O₁.₆ on 4H-SiC", "family": "amorphous insulators on GaN and silicon carbide", "design": {"channel": "4H-SiC", "host": "B", "guest": "Ti", "share": 0.2, "nitrogen": 0}, "what": "one cell of amorphous B₀.₈Ti₀.₂O₁.₆", "formula": "Ti10B40O80", "method": "Quenched from the melt with the learned potential PET-MAD, which also gave the vibrations, and relaxed with its cell in r²SCAN (our DFT code). The gap with vibrations is from one snapshot, so its difference from the gap at rest is noisy. A gap is at Γ. It passes over one filled level for every 20 anions, and up to as many empty ones that are spread over fewer than ten atoms. The optical permittivity is from r²SCAN in VASP.", "check_against_measurements": {"summary": "Barriers for holes were compared with 18 photoemission values from three groups, mostly of simple oxides on GaN. A change of insulator within one group's values was 0.63 eV off, against 1.03 eV for predicting no change, but among the metal oxides alone it was hardly better than predicting no change. Barriers for electrons failed the same check (1.6 eV off, no better than no change), and oxynitrides, the interface's own dipole and the other properties are unchecked.", "properties": {"barrier for holes": {"bar": "missed, with an error in a change of 0.63 eV, where 0.5 was allowed and predicting no change gives 1.03", "least_change_taken_as_resolved": "0.65 eV"}}, "failed": {"barrier for electrons": "an error in a change of 1.63 eV, against a bar of 0.50 and 1.60 for predicting no change"}}, "known_limit": "Against 12 measured cases on GaN and SiC, ten of this method's conduction edges were within about 0.8 eV, as often high as low. MgO's was about 3 eV too low, and that of an oxide of Al and Ti 1.5 eV too high. So a change in the barrier for electrons between insulators was no better than predicting none.", "caveats": ["By our own rule, a cell is partly crystallised if its cations' strongest Bragg peak is over half a perfect crystal's. Glassy ones have 0.15 to 0.4 of it, and some lie between.", "The hybrid's gaps of these glasses can miss those of real films by about 2 eV either way. Silica's is 9.9 eV against a measured 8.9 (Afanas'ev and Stesmans, 2000), and MgO's barriers on GaN are 2.3 eV for holes and 0.1 for electrons, against a measured 1.2 and 2.8 (Supardan and colleagues, 2019)."], "quench_ps": 14.7, "partly_crystallised": false, "density_g_cm3": 1.862, "optical_permittivity_zz": 2.378, "gap_ev": {"r2scan": 4.046, "hse06": 5.406, "dielectric_dependent_pbe0": 7.984, "dielectric_dependent_pbe0_with_vibrations": 7.772}, "cations": {"B": {"anions_around": 3.025, "median_bond_angstrom": 1.37}, "Ti": {"anions_around": 4.5, "median_bond_angstrom": 1.826}}, "largest_force_left_ev_angstrom": 0.177, "structure_from_learned_potential": {"lattice_angstrom": [[12.227, 0.0, 0.0], [0.0, 12.227, 0.0], [0.0, 0.0, 12.227]], "sites_fractional": [["O", 0.5187, 0.544, 0.3941], ["O", 0.9241, 0.6733, 0.4333], ["O", 0.458, 0.4073, 0.7588], ["B", 0.0345, 0.055, 0.7897], ["B", 0.713, 0.9405, 0.8034], ["B", 0.8117, 0.678, 0.415], ["O", 0.9718, 0.6567, 0.6219], ["O", 0.1818, 0.4967, 0.5596], ["Ti", 0.7925, 0.5176, 0.8626], ["O", 0.6399, 0.6567, 0.6749], ["O", 0.3252, 0.6978, 0.7302], ["B", 0.6348, 0.4982, 0.0303], ["O", 0.6652, 0.9078, 0.8973], ["O", 0.4612, 0.6234, 0.6196], ["Ti", 0.4014, 0.5223, 0.0708], ["O", 0.0199, 0.0339, 0.0938], ["O", 0.0258, 0.9141, 0.4072], ["O", 0.217, 0.9608, 0.9859], ["B", 0.0721, 0.7046, 0.9863], ["O", 0.2589, 0.1613, 0.4701], ["O", 0.6589, 0.389, 0.0301], ["O", 0.1282, 0.7987, 0.01], ["B", 0.1312, 0.3836, 0.7661], ["O", 0.0918, 0.2505, 0.0535], ["O", 0.2906, 0.6555, 0.5404], ["Ti", 0.8153, 0.1834, 0.1047], ["O", 0.9264, 0.4741, 0.6804], ["B", 0.2202, 0.3965, 0.5855], ["O", 0.6962, 0.5668, 0.969], ["O", 0.813, 0.9911, 0.8051], ["B", 0.9219, 0.9829, 0.0705], ["O", 0.7867, 0.7902, 0.3554], ["B", 0.4864, 0.6462, 0.3601], ["B", 0.388, 0.7142, 0.1885], ["Ti", 0.5728, 0.4133, 0.3605], ["Ti", 0.696, 0.3829, 0.6324], ["O", 0.1829, 0.3417, 0.6746], ["B", 0.9466, 0.3799, 0.3956], ["B", 0.9225, 0.5879, 0.6933], ["O", 0.8874, 0.9369, 0.276], ["B", 0.121, 0.5266, 0.9008], ["B", 0.1323, 0.9189, 0.6744], ["B", 0.6097, 0.2935, 0.0654], ["O", 0.3351, 0.2273, 0.2207], ["B", 0.9489, 0.1917, 0.3187], ["O", 0.8289, 0.3303, 0.5953], ["O", 0.7959, 0.0308, 0.6151], ["O", 0.2049, 0.9832, 0.4157], ["B", 0.3873, 0.3262, 0.2129], ["O", 0.284, 0.1355, 0.991], ["O", 0.7029, 0.4227, 0.2965], ["O", 0.8955, 0.45, 0.9268], ["O", 0.1006, 0.4599, 0.986], ["B", 0.2566, 0.781, 0.7583], ["O", 0.9874, 0.2779, 0.3806], ["B", 0.6931, 0.6251, 0.5807], ["Ti", 0.1188, 0.1163, 0.0152], ["B", 0.2717, 0.0703, 0.4057], ["Ti", 0.0065, 0.3417, 0.9589], ["B", 0.7913, 0.4894, 0.3228], ["B", 0.4855, 0.2997, 0.7578], ["B", 0.3776, 0.1251, 0.2362], ["O", 0.879, 0.7589, 0.1917], ["O", 0.6715, 0.2202, 0.1201], ["O", 0.1993, 0.83, 0.6755], ["B", 0.8551, 0.0371, 0.7112], ["O", 0.5998, 0.9204, 0.2996], ["O", 0.5323, 0.7369, 0.4057], ["O", 0.411, 0.6489, 0.2781], ["O", 0.9217, 0.8742, 0.0405], ["O", 0.4048, 0.0017, 0.9305], ["B", 0.2008, 0.8545, 0.9493], ["O", 0.8914, 0.4389, 0.3194], ["O", 0.0601, 0.3191, 0.8212], ["O", 0.4812, 0.3385, 0.2761], ["O", 0.4364, 0.2137, 0.5243], ["B", 0.1112, 0.9532, 0.4687], ["B", 0.3053, 0.0278, 0.9647], ["O", 0.3505, 0.0629, 0.3258], ["O", 0.7686, 0.5938, 0.3478], ["O", 0.5899, 0.9232, 0.0701], ["O", 0.101, 0.9657, 0.7705], ["O", 0.1552, 0.4882, 0.7993], ["B", 0.9658, 0.9826, 0.3425], ["O", 0.965, 0.4285, 0.4967], ["O", 0.5589, 0.2751, 0.6667], ["B", 0.3284, 0.2404, 0.5049], ["O", 0.8761, 0.2059, 0.2388], ["B", 0.6175, 0.9726, 0.9734], ["O", 0.5034, 0.2704, 0.0381], ["O", 0.3474, 0.6594, 0.0998], ["B", 0.8544, 0.8297, 0.2718], ["O", 0.4437, 0.0755, 0.1606], ["O", 0.955, 0.0835, 0.7153], ["O", 0.5464, 0.5351, 0.0912], ["Ti", 0.6436, 0.8353, 0.4097], ["O", 0.8254, 0.0378, 0.0695], ["B", 0.3561, 0.6591, 0.63], ["O", 0.4084, 0.8233, 0.1871], ["O", 0.5115, 0.5859, 0.8043], ["B", 0.7057, 0.9631, 0.6116], ["O", 0.1127, 0.6378, 0.9078], ["O", 0.5952, 0.3275, 0.4932], ["B", 0.927, 0.7767, 0.0912], ["O", 0.6618, 0.9213, 0.7056], ["O", 0.2965, 0.346, 0.5195], ["O", 0.3954, 0.4878, 0.9257], ["O", 0.4559, 0.219, 0.8228], ["O", 0.708, 0.423, 0.7684], ["O", 0.0984, 0.9607, 0.5781], ["O", 0.7381, 0.7004, 0.5115], ["O", 0.2573, 0.8155, 0.8632], ["O", 0.7031, 0.5147, 0.5604], ["B", 0.9989, 0.6584, 0.5123], ["B", 0.5245, 0.2702, 0.5576], ["O", 0.5946, 0.081, 0.9538], ["B", 0.4521, 0.4946, 0.8316], ["B", 0.5373, 0.6222, 0.702], ["O", 0.0522, 0.1089, 0.8835], ["B", 0.1926, 0.603, 0.5285], ["O", 0.3468, 0.4116, 0.1554], ["O", 0.1071, 0.6568, 0.4828], ["O", 0.9885, 0.0911, 0.3496], ["Ti", 0.5047, 0.9365, 0.1855], ["O", 0.6587, 0.9368, 0.5148], ["O", 0.8829, 0.2572, 0.0032], ["Ti", 0.4607, 0.1483, 0.9575], ["O", 0.8624, 0.6247, 0.7787], ["B", 0.9102, 0.4095, 0.5906], ["O", 0.9767, 0.6886, 0.0419]]}, "structure_after_r2scan": {"lattice_angstrom": [[13.01, -0.247, 0.012], [-0.247, 12.005, -0.016], [0.012, -0.016, 12.517]], "sites_fractional": [["O", 0.544, 0.5504, 0.387], ["O", 0.9242, 0.6735, 0.4357], ["O", 0.4419, 0.439, 0.7409], ["B", 0.0484, 0.0074, 0.7927], ["B", 0.7139, 0.9291, 0.8084], ["B", 0.8207, 0.6782, 0.4061], ["O", 0.9566, 0.6471, 0.6214], ["O", 0.138, 0.4908, 0.5755], ["Ti", 0.7752, 0.4984, 0.8379], ["O", 0.6167, 0.6717, 0.6243], ["O", 0.3087, 0.6399, 0.7203], ["B", 0.6517, 0.5015, 0.0343], ["O", 0.663, 0.9091, 0.9019], ["O", 0.4415, 0.6353, 0.5917], ["Ti", 0.4322, 0.5401, 0.0579], ["O", 0.9834, 0.066, 0.1031], ["O", 0.037, 0.9135, 0.4147], ["O", 0.3118, 0.9334, 0.9542], ["B", 0.0938, 0.728, 0.9796], ["O", 0.2362, 0.1831, 0.4735], ["O", 0.6888, 0.4066, 0.0788], ["O", 0.1605, 0.8194, 0.9883], ["B", 0.0876, 0.3781, 0.7716], ["O", 0.083, 0.2609, 0.0162], ["O", 0.2701, 0.6254, 0.5326], ["Ti", 0.8188, 0.1742, 0.1401], ["O", 0.8841, 0.4666, 0.6752], ["B", 0.1833, 0.3959, 0.6052], ["O", 0.6954, 0.5504, 0.9477], ["O", 0.8165, 0.9603, 0.8114], ["B", 0.9035, 0.9912, 0.0779], ["O", 0.8053, 0.7915, 0.3462], ["B", 0.5136, 0.652, 0.3511], ["B", 0.4237, 0.7249, 0.1899], ["Ti", 0.5864, 0.4153, 0.3533], ["Ti", 0.671, 0.3833, 0.6146], ["O", 0.1434, 0.3353, 0.6877], ["B", 0.9401, 0.3765, 0.3982], ["B", 0.9036, 0.5817, 0.6908], ["O", 0.9141, 0.9394, 0.282], ["B", 0.0827, 0.5384, 0.8959], ["B", 0.1457, 0.8775, 0.6804], ["B", 0.6419, 0.3035, 0.0876], ["O", 0.3577, 0.2406, 0.2207], ["B", 0.9569, 0.1863, 0.3329], ["O", 0.7928, 0.3219, 0.586], ["O", 0.8191, 0.976, 0.6215], ["O", 0.2047, 0.9911, 0.4479], ["B", 0.4127, 0.3372, 0.1982], ["O", 0.2141, 0.0652, 0.0524], ["O", 0.7164, 0.4115, 0.3103], ["O", 0.8477, 0.4008, 0.8956], ["O", 0.0337, 0.4829, 0.9768], ["B", 0.2617, 0.7326, 0.7587], ["O", 0.9935, 0.2835, 0.3798], ["B", 0.6829, 0.6287, 0.5529], ["Ti", 0.0885, 0.1154, 0.0158], ["B", 0.2521, 0.0873, 0.4151], ["Ti", 0.9737, 0.3441, 0.9592], ["B", 0.801, 0.484, 0.3234], ["B", 0.4704, 0.3321, 0.7451], ["B", 0.3813, 0.1379, 0.2601], ["O", 0.9073, 0.7641, 0.1924], ["O", 0.6858, 0.2194, 0.1403], ["O", 0.2034, 0.7858, 0.6852], ["B", 0.8695, 0.9839, 0.7184], ["O", 0.6376, 0.9322, 0.2943], ["O", 0.5586, 0.7467, 0.392], ["O", 0.4432, 0.6499, 0.2706], ["O", 0.9272, 0.8865, 0.0438], ["O", 0.3839, 0.1084, 0.9988], ["B", 0.2498, 0.8418, 0.9323], ["O", 0.8951, 0.4363, 0.321], ["O", 0.0174, 0.3118, 0.8219], ["O", 0.5035, 0.3563, 0.2552], ["O", 0.4064, 0.2515, 0.5006], ["B", 0.1169, 0.9386, 0.4834], ["B", 0.3003, 0.034, 0.0026], ["O", 0.3175, 0.0832, 0.331], ["O", 0.7828, 0.5922, 0.3374], ["O", 0.583, 0.9565, 0.065], ["O", 0.1272, 0.9366, 0.7717], ["O", 0.1098, 0.4876, 0.8015], ["B", 0.988, 0.9839, 0.3492], ["O", 0.9369, 0.4156, 0.5021], ["O", 0.5223, 0.2964, 0.6496], ["B", 0.3011, 0.2646, 0.5099], ["O", 0.8683, 0.1805, 0.2769], ["B", 0.6137, 0.983, 0.9636], ["O", 0.5481, 0.2842, 0.0369], ["O", 0.3856, 0.6769, 0.0981], ["B", 0.8783, 0.8314, 0.2722], ["O", 0.4659, 0.083, 0.2266], ["O", 0.9702, 0.0132, 0.72], ["O", 0.5671, 0.5474, 0.0825], ["Ti", 0.6706, 0.8399, 0.4016], ["O", 0.8071, 0.0291, 0.0836], ["B", 0.3379, 0.6321, 0.6144], ["O", 0.4447, 0.8362, 0.2019], ["O", 0.5103, 0.6191, 0.7703], ["B", 0.7181, 0.9379, 0.6181], ["O", 0.1121, 0.649, 0.9039], ["O", 0.5773, 0.3279, 0.4821], ["B", 0.9506, 0.7915, 0.0944], ["O", 0.6645, 0.9172, 0.7114], ["O", 0.2693, 0.361, 0.5524], ["O", 0.4238, 0.5214, 0.914], ["O", 0.4583, 0.259, 0.8235], ["O", 0.6737, 0.4239, 0.7488], ["O", 0.1049, 0.9044, 0.5853], ["O", 0.7432, 0.7008, 0.4925], ["O", 0.2861, 0.7712, 0.8567], ["O", 0.6931, 0.5152, 0.5456], ["B", 0.9894, 0.6563, 0.5168], ["B", 0.4947, 0.291, 0.5423], ["O", 0.591, 0.0851, 0.9207], ["B", 0.4556, 0.5291, 0.8113], ["B", 0.5215, 0.6409, 0.6635], ["O", 0.0532, 0.0688, 0.8825], ["B", 0.1672, 0.5928, 0.5358], ["O", 0.3799, 0.4162, 0.1303], ["O", 0.0936, 0.6576, 0.4952], ["O", 0.0139, 0.0948, 0.3536], ["Ti", 0.5335, 0.956, 0.1983], ["O", 0.671, 0.9228, 0.5216], ["O", 0.8835, 0.2675, 0.0548], ["Ti", 0.4926, 0.1831, 0.9453], ["O", 0.858, 0.6179, 0.7813], ["B", 0.8746, 0.3994, 0.5865], ["O", 0.0118, 0.7168, 0.0469]]}, "run_times": ["r²SCAN and HSE06 on the channel's crystal in our DFT code (8 atoms): 8 s on 16 vCPUs (Intel Xeon).", "melt, quench and vibrations of the glass with PET-MAD, 6 runs (130 atoms): 1,421 to 1,975 s each on 4 vCPUs (Intel Xeon).", "r²SCAN relaxation of the glass in our DFT code, 6 runs (130 atoms): 247 to 1,695 s each on 16 vCPUs (AMD EPYC, Intel Xeon).", "levels of the glass in our DFT code, once with HSE06 and twice with dielectric-dependent PBE0, 6 runs (130 atoms): 277 to 676 s each on 16 vCPUs (AMD EPYC).", "melt and quench of the insulator on the channel with PET-MAD, 10 runs (297 atoms): 722 to 1,827 s each on 16 vCPUs (AMD EPYC, Intel Xeon).", "r²SCAN relaxation of the stack in our DFT code, 10 runs (393 atoms): 188 to 822 s each on 16 vCPUs (AMD EPYC, Intel Xeon)."]}